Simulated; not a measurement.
{"material": "amorphous Sb₂₇Ga₉Ge₅Te₅₉", "family": "selector and phase-change alloys", "design": {"base": "Te", "second": "Ga", "second_percent": 9, "third": "Ge", "third_percent": 5, "fourth": "Sb", "fourth_percent": 27}, "nominal_atomic_percent": {"Ga": 9.0, "Ge": 5.0, "Sb": 27.0, "Te": 59.0}, "method": "One cell of this glass, which learned potentials quenched from the melt and DFT then relaxed. One cell's values scatter about the glass's. The melts were cooled under a load, which was chosen to bring six trial glasses near their measured densities. So fast a quench leaves more disorder than a real glass has, and the composition may really crystallise or unmix. VASP then calculated the cells in r²SCAN+rVV10 at one k-point, without spin. A cell counts as relaxed if no force is over 0.15 eV/Å. A learned potential proposes how the ions follow a strain or a field, and directions in which it slides are pinned. That can leave one cell's modulus a fifth too high. The moduli are Voigt's averages, an upper bound. Neighbours are counted within 0.4 Å of the sum of their covalent radii but not across four-membered rings, and their means are over the atoms. The mean bond length averages each kind of bond's median. The formation energy is from the elements' crystals and molecules, whose runs had their own cutoff and k-meshes, with no correction. The electrons' responses are plain r²SCAN's. The spectrum is of independent electrons on a finer mesh, with the empty bands raised by HSE06's shift. Tauc's line is fitted where α is 100,000 to 400,000 per cm. The index is at 1550 nm, from that spectrum alone. The index leaves out the defects' absorption, below the Tauc gap or under 0.25 eV in r²SCAN. A nearly gapless cell's index can be a fifth from the others'.", "check_against_measurements": {"summary": "Against measurements on chalcogenide films and glasses, this method's mean error, and its root-mean-square error in a change, were: density 3% low and 4% (32 cases, and 1 with no value); Young's modulus 14% low and 20% (32 cases); index 7% high and 11% (18 cases); dielectric constant κ 4% high and 24% (8 cases, and 2 with no value); Tauc gap 22% low and 29% (27 cases). Over amorphous materials of all sorts, they were 1% high and 2% for 50 bond lengths, and 1% high and 13% for 53 coordination numbers. Between like materials the Tauc gap did no better than predicting no change. There were too few cases to judge dielectric constant κ. No formation energy or thermal conductivity was compared.", "properties": {"density": {"bar": "met", "least_change_taken_as_resolved": "10%"}, "Young's modulus": {"bar": "missed, with an error in a change of 20%, against a bar of 13% and 44% for predicting no change", "least_change_taken_as_resolved": "22%"}, "refractive index": {"bar": "missed, with an error in a change of 11%, against a bar of 3.5% and 22% for predicting no change", "least_change_taken_as_resolved": "13%"}, "mean bond length": {"bar": "missed, with an error in a change of 2.7% among films, against a bar of 2% and 22% for predicting no change", "least_change_taken_as_resolved": "4%"}, "mean coordination number": {"bar": "missed, with an error in a change of 13% (15% among films), against a bar of 10% and 69% for predicting no change", "least_change_taken_as_resolved": "17%"}}, "failed": {"Tauc gap, between like materials": "an error in a change of 29%, against a bar of 9% and 24% for predicting no change"}}, "atoms_in_the_cell": {"Ga": 9, "Ge": 5, "Sb": 27, "Te": 59}, "density_g_per_cm3": 5.694, "youngs_modulus_gpa": 23.885, "mean_coordination": 2.78, "mean_bond_length_angstrom": 2.803, "formation_energy_ev_per_atom": -0.061, "refractive_index": 4.714, "tauc_gap_ev": 0.639, "bulk_modulus_gpa": 19.142, "shear_modulus_gpa": 9.243, "hse06_gap_between_levels_at_gamma_ev": 0.622, "failures": ["It gave no response to a field. The electrons didn't reach self-consistency."], "structure_from_the_learned_potential": {"cubic_cell_side_angstrom": 14.919, "positions_angstrom": {"Ga": [[9.548, 10.949, 1.854], [2.919, 12.871, 13.671], [11.664, 14.918, 8.14], [14.186, 3.487, 10.669], [3.389, 3.452, 9.383], [14.03, 12.829, 6.647], [4.435, 9.111, 10.531], [2.333, 4.81, 2.43], [6.207, 11.631, 0.185]], "Ge": [[9.298, 9.508, 12.999], [7.184, 13.606, 3.855], [7.888, 5.022, 14.151], [1.169, 6.927, 10.288], [6.141, 6.205, 8.524]], "Sb": [[10.272, 4.272, 8.008], [14.822, 4.706, 14.206], [13.741, 9.925, 11.181], [14.869, 1.33, 14.223], [12.987, 8.529, 0.283], [9.076, 0.239, 11.464], [5.37, 1.038, 0.582], [6.922, 11.898, 10.514], [4.986, 1.615, 5.684], [10.882, 13.573, 4.651], [14.121, 4.258, 6.107], [10.721, 11.542, 8.495], [11.588, 6.216, 11.598], [1.615, 0.789, 11.889], [14.728, 10.077, 3.456], [12.428, 13.254, 1.933], [4.146, 4.989, 13.976], [8.221, 7.597, 9.541], [1.457, 1.293, 7.26], [8.794, 0.888, 3.881], [9.599, 1.15, 1.131], [2.787, 12.951, 4.822], [4.119, 8.344, 3.087], [13.076, 8.184, 7.54], [14.141, 12.633, 14.341], [5.055, 10.148, 6.865], [10.99, 6.176, 4.282]], "Te": [[10.042, 12.527, 11.285], [12.444, 3.595, 12.702], [2.725, 8.11, 12.125], [14.63, 1.065, 9.795], [7.798, 9.563, 0.527], [12.446, 10.677, 6.073], [7.035, 14.63, 9.628], [1.629, 12.925, 7.417], [5.77, 13.788, 6.099], [7.137, 13.707, 13.78], [5.987, 6.09, 0.812], [13.06, 12.932, 9.301], [12.305, 1.147, 2.027], [13.15, 0.421, 6.019], [13.336, 4.973, 1.653], [4.059, 7.776, 8.175], [2.054, 6.531, 0.485], [2.395, 9.786, 4.898], [1.508, 14.159, 0.685], [6.54, 2.719, 13.512], [10.297, 7.164, 14.009], [3.071, 2.849, 0.661], [11.28, 8.993, 10.132], [14.302, 7.335, 12.447], [10.923, 1.844, 9.778], [6.244, 2.364, 3.167], [11.959, 10.62, 13.639], [14.321, 6.928, 5.23], [4.147, 11.593, 9.804], [5.243, 12.758, 2.346], [2.536, 0.995, 4.362], [2.261, 4.153, 7.169], [6.379, 8.658, 4.758], [8.77, 11.536, 4.316], [10.088, 7.167, 6.737], [13.226, 5.204, 8.899], [7.809, 2.76, 7.356], [6.692, 8.353, 11.768], [9.454, 13.901, 7.174], [4.586, 14.663, 12.739], [9.026, 4.985, 10.623], [9.952, 13.101, 0.427], [3.637, 5.881, 4.351], [14.907, 12.873, 3.831], [7.622, 10.454, 8.094], [1.05, 12.678, 11.858], [3.78, 0.896, 8.825], [1.765, 3.909, 11.524], [8.394, 5.378, 3.424], [0.176, 3.452, 3.208], [0.612, 10.007, 0.767], [6.575, 4.963, 6.27], [11.463, 3.513, 5.139], [5.448, 4.613, 10.421], [9.6, 4.195, 1.227], [11.582, 9.457, 2.625], [12.719, 14.818, 13.077], [4.023, 10.614, 14.253], [0.555, 9.268, 8.812]]}}, "structure_relaxed_by_dft": {"cubic_cell_side_angstrom": 15.101, "positions_angstrom": {"Ga": [[9.533, 11.038, 1.973], [2.876, 12.911, 13.887], [11.764, 15.075, 8.324], [14.325, 3.556, 10.872], [3.365, 3.599, 9.638], [14.228, 13.119, 6.743], [4.554, 9.197, 10.661], [2.38, 4.796, 2.328], [6.155, 11.678, 0.263]], "Ge": [[9.166, 9.696, 13.282], [7.162, 13.845, 3.817], [8.08, 4.969, 14.21], [1.107, 6.969, 10.633], [6.273, 6.201, 8.641]], "Sb": [[10.667, 4.448, 8.116], [14.946, 4.997, 14.376], [13.91, 10.139, 11.232], [0.048, 1.174, 14.261], [12.889, 8.651, 0.411], [9.19, 0.212, 11.622], [5.501, 1.006, 0.527], [7.105, 11.946, 10.573], [5.236, 1.787, 6.143], [10.979, 13.496, 4.894], [14.478, 4.359, 5.739], [10.862, 11.672, 8.647], [11.793, 6.353, 11.789], [1.685, 0.548, 11.905], [14.979, 10.243, 3.729], [12.497, 13.277, 1.938], [4.315, 4.966, 14.111], [8.353, 7.644, 9.611], [1.422, 1.532, 7.369], [8.656, 1.061, 3.721], [9.695, 1.159, 1.013], [2.79, 13.512, 4.859], [4.109, 8.332, 3.121], [13.292, 8.315, 7.593], [14.164, 12.665, 14.645], [5.21, 10.181, 6.905], [11.245, 6.318, 4.274]], "Te": [[10.238, 12.724, 11.422], [12.564, 3.749, 12.927], [2.759, 8.295, 12.249], [14.755, 1.118, 10.022], [7.771, 9.61, 0.654], [12.444, 11.124, 6.046], [7.105, 14.711, 9.813], [1.672, 13.186, 7.466], [5.796, 14.061, 6.123], [7.199, 13.529, 13.813], [6.215, 6.08, 0.711], [13.23, 13.058, 9.403], [12.33, 1.005, 2.057], [13.217, 0.452, 6.207], [13.698, 5.834, 1.671], [4.224, 7.853, 8.307], [2.25, 6.544, 0.377], [2.525, 9.988, 4.854], [1.474, 14.291, 0.655], [6.729, 2.643, 13.636], [10.243, 7.309, 14.103], [3.194, 2.8, 0.589], [11.525, 9.095, 10.159], [14.475, 7.511, 12.798], [11.028, 1.764, 10.015], [6.256, 2.387, 3.271], [12.054, 10.729, 13.753], [14.527, 7.136, 5.206], [4.361, 11.705, 9.905], [5.218, 12.916, 2.355], [2.512, 1.269, 4.568], [2.199, 4.348, 7.467], [6.406, 8.609, 4.806], [8.671, 11.696, 4.405], [10.248, 7.108, 6.854], [13.386, 5.248, 8.989], [7.816, 2.613, 7.35], [6.824, 8.362, 11.892], [9.551, 14.035, 7.304], [4.697, 14.664, 13.057], [9.29, 5.05, 10.634], [9.958, 13.189, 0.556], [3.716, 5.792, 4.272], [15.069, 13.103, 3.875], [7.804, 10.409, 8.098], [1.256, 12.845, 11.825], [3.765, 1.037, 8.931], [1.669, 4.181, 11.723], [8.714, 5.338, 3.288], [0.04, 3.64, 2.97], [0.386, 9.929, 0.988], [6.755, 4.978, 6.369], [11.786, 3.667, 5.083], [5.545, 4.656, 10.578], [9.92, 4.166, 1.099], [11.602, 9.61, 2.781], [12.926, 14.849, 13.263], [3.938, 10.661, 14.566], [0.47, 9.344, 8.956]]}}, "run_times": ["melt and quench on a learned NEP in LAMMPS, and an anneal on PET-MAD-S 1.6, 6 runs (100 atoms): 653 to 1,882 s each on 4 vCPUs (AMD EPYC, Intel Xeon).", "r²SCAN+rVV10 relaxation in VASP, 6 runs (100 atoms): 705 to 2,115 s each on 16 vCPUs (AMD EPYC, Intel Xeon).", "r²SCAN response to a field in VASP (100 atoms): 4,681 s on 16 vCPUs (AMD EPYC).", "r²SCAN+rVV10 elastic constants in VASP, 6 runs (100 atoms): 718 to 1,499 s each on 16 vCPUs (AMD EPYC, Intel Xeon).", "HSE06 levels in VASP, 4 runs (100 atoms): 208 to 290 s each on 16 vCPUs (AMD EPYC, Intel Xeon).", "r²SCAN optical spectrum in VASP, 4 runs (100 atoms): 445 to 686 s each on 16 vCPUs (AMD EPYC, Intel Xeon).", "r²SCAN response to a field in VASP, with no result, 3 runs: 78 to 6,171 s each on 16 vCPUs (Intel Xeon)."]}